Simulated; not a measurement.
{"formula": "ZrSnF6", "space_group": "Fm-3m", "property": "lattice thermal conductivity", "of": {"temperature_K": 300}, "method": {"name": "harmonic phonons by finite displacements in r²SCAN", "program": "Our DFT code for the forces and phonopy 4.13 for the interpolation, with our own scripts for the force constants and sums", "known_error": "In our tests of r²SCAN, 11 of 136 crystals with a measured structure had an imaginary mode, and in 7 crystals whose lowest mode was at 20i to 73i cm⁻¹, VASP's lay within 9 cm⁻¹ of it."}, "notes": ["The values leave out spin–orbit coupling.", "The remaining notes are on the crystal's structure and ground state.", "The gap of a halide in r²SCAN is typically 25 to 35% too narrow, by our tests."], "caution": "The crystal's structure or ground state is in some doubt; see the notes after the results.", "structure": {"cell": {"a": 8.829}, "sites": [["Zr", "4a", 0, 0, 0], ["Sn", "4b", 0.5, 0.5, 0.5], ["F", "24e", 0.2285, 0, 0]], "relaxed_in": "r²SCAN", "starting_structure": "a calculated one from the Open Quantum Materials Database"}, "values": {"conductivity_W_per_m_K": null}, "ground_state": {"method": "r²SCAN", "program": "our DFT code", "energy_above_hull_meV_per_atom": 82, "magnetic_order": "none"}, "notes_on_the_results": {"notes": ["No conductivity was calculated, since the Boltzmann equation needs every phonon to be real.", "There are imaginary modes at 8 of the 8 wavevectors that were calculated. The lowest calculated mode is 84i cm⁻¹ at X. It has 75% of its kinetic energy on F and 21% on Zr, and moves the atoms mostly along the wavevector. F moves furthest. So the crystal would distort at 0 K, unless zero-point motion prevents it. Heat can make such a structure stable, which harmonic phonons can't show.", "The remaining notes are on the crystal's structure and ground state.", "The crystal lies 82 meV per atom above another structure of this formula, a measured one (COD 1567866) in space group P2/c."]}, "run_times": {"this_property": ["Our DFT code, r²SCAN single point, 12 runs: from 8 s (8 atoms, 4×4×4 k-mesh) to 22 s (16 atoms, 32 k-points) on 4 vCPUs (AMD EPYC), summing to 3.2 min.", "Our DFT code, r²SCAN single point, 20 runs (32 atoms, 16 k-points): 8 to 16 s each on 16 vCPUs (AMD EPYC), summing to 4.0 min.", "Our DFT code, r²SCAN DFPT permittivity and Born charges with their ground state (8 atoms, 4×4×4 k-mesh, further k-points of its own for the field's response): 16 s on 4 vCPUs (AMD EPYC).", "phonopy, phonon spectrum and thermal properties from given force constants (8 atoms): 2 s on 4 vCPUs (AMD EPYC).", "phonopy, phonon density of states from given force constants (8 atoms): 3 s on 4 vCPUs (AMD EPYC).", "Together these used 78 vCPU-minutes."]}}